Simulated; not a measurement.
{"formula": "NaTbSe2", "space_group": "R-3m", "property": "effective masses", "method": {"name": "r²SCAN+rVV10 without spin–orbit coupling or phonons, as the bare bands' conductivity masses, averaged over each edge's carriers at 300 K", "program": "Our DFT code and BoltzTraP2 26.3.1", "known_error": "We have no test with 4f electrons in the core, and in our tests against HSE06 with spin–orbit coupling, r²SCAN's mean masses were 8% off for the electrons of 12 semiconductors and 13% off for the holes of nine, which were mostly too light."}, "notes": ["A carrier's mass is the harmonic mean over directions.", "The distance to the next band is the least at one k-point, among the states within 0.1 eV of the edge.", "Real 4f levels, which are left out, can lie within the gap, and then take the place of a band edge.", "Spin–orbit coupling splits a degenerate valence top, and can make the holes' density-of-states mass lighter.", "Coordinates of k are in the reciprocal axes of the conventional cell.", "The remaining notes are on the crystal's structure and ground state.", "Tb is calculated as trivalent, with its 4f electrons held in the core, so their moment and levels are left out. Its PAW file is pslibrary's, regenerated with an added f projector that was set by agreement with VASP.", "The gap in r²SCAN+rVV10 is usually too narrow, but the 4f levels that are left out, above all Pr's and Tb's, can really lie inside a wide gap, and make the real one narrower still."], "values": {"electron_mass_mₑ": 0.49, "electron_masses_by_direction_mₑ": {"in the ab plane": 0.44, "along c": 0.65}, "electron_density_of_states_mass_mₑ": 1.3, "effective_density_of_conduction_states_at_300_K_per_cm3": 3.6e+19, "conduction_bottom_at": "zone-boundary point k = (0, 0.5, 1)", "distance_to_the_next_conduction_band_eV": 2.45, "hole_mass_mₑ": 0.79, "hole_masses_by_direction_mₑ": {"in the ab plane": 0.59, "along c": 2.3}, "hole_density_of_states_mass_mₑ": 1.5, "effective_density_of_valence_states_at_300_K_per_cm3": 4.6e+19, "valence_top_at": "Γ", "distance_to_the_next_valence_band_eV": 0.0}, "structure": {"cell": {"a": 4.122, "c": 20.594}, "sites": [["Na", "3a", 0, 0, 0], ["Tb", "3b", 0, 0, 0.5], ["Se", "6c", 0, 0, 0.2446]], "relaxed_in": "r²SCAN+rVV10", "starting_structure": "a calculated one from the Materials Project"}, "ground_state": {"method": "r²SCAN+rVV10", "program": "our DFT code", "energy_above_hull_meV_per_atom": 0, "magnetic_order_without_4f_moments": "none"}, "notes_on_the_results": {"notes": ["Two bands meet at the valence top."]}, "run_times": {"this_property": ["Our DFT code, r²SCAN+rVV10 single point with band energies, 6 runs (4 atoms, 108 k-points): from 6 s (bands at 58 k-points) to 11 s (bands at 320 k-points) on 4 vCPUs (AMD EPYC), summing to 51 s.", "BoltzTraP2, band interpolation and Boltzmann transport (4 atoms, 4 bands, 760 irreducible k-points): 36 s on 4 vCPUs (AMD EPYC).", "Together these used 5.8 vCPU-minutes."]}}